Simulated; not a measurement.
{"formula": "CaGe2", "space_group": "R-3m", "property": "surface energy and work function", "of": {"face": "(0 0 0 1)", "terminations": ["Ca, with Ge at 2.07 Å beneath it as cut", "Ge, with Ge at 1.10 Å beneath it as cut"]}, "method": {"name": "r²SCAN on a slab", "program": "dft", "known_error": "In our r²SCAN tests, work functions were 0.2 eV too low on average and up to 0.7 (37 faces of 16 crystals), and five elements' mean surface energies within 21% of measurement; compounds' are untested."}, "notes": ["The surface stress is rough: in our test on one face of a metal, it went from 0.8 to 1.9 N/m with the mesh and the thickness.", "The cut breaks 29.2 Ca–Ge (3.09 to 3.17 Å) bonds per nm², for the two new faces together.", "The slab's two sides differ, so its energy and stress are their means, and any pair of numbers is in the order of the terminations.", "The slab is bare and stoichiometric. A learned potential (PET-OMat) chose its cut and starting positions, from which r²SCAN relaxed it, with its middle held. A reconstruction may have been missed, and no other thickness was tried."], "values": {"mean_surface_energy_J_per_m2": 1.4, "work_function_eV": [3.58, 4.93], "mean_tensile_surface_stress_averaged_over_directions_N_per_m": -0.1, "outer_atoms_move_out_from_slab_middle_A": [{"Ca": -0.02}, {"Ge": -0.06}]}, "structure": {"cell": {"a": 3.974, "c": 15.719}, "sites": [["Ca", "3a", 0, 0, 0], ["Ge", "6c", 0, 0, 0.2015]], "relaxed_in": "r²SCAN", "starting_structure": "a calculated one from the Materials Project", "slab": {"atoms": 9, "thickness_A": 15.7, "surface_cell": {"a": 3.97, "b": 3.97, "gamma": 120.0}}}, "ground_state": {"method": "r²SCAN", "program": "dft", "energy_above_hull_meV_per_atom": 0, "magnetic_order": "none"}, "notes_on_the_results": {"notes": ["Another cut of this face gives 1.12 J/m²."]}, "run_times": {"this_property": ["The learned potential PET-OMat, first guess at the structure, which DFT may not use (3 atoms): 17 s on 4 vCPUs (AMD EPYC).", "The learned potential PET-OMat, screening and relaxations of candidate slabs, 3 runs (at most 112 atoms): from 22 s (1 face) to 1.8 min (12 faces) on 16 vCPUs, summing to 2.6 min.", "r²SCAN relaxation in a fixed cell, 4 runs (cell with vacuum): from 10 s (9 atoms, 100 k-points, 4 steps) to 41 s (36 atoms, 25 k-points, 5 steps) on 16 vCPUs (AMD EPYC), summing to 1.7 min.", "r²SCAN single point, 5 runs: from 18 s (6 atoms, 1,456 k-points) to 50 s (36 atoms, 49 k-points, cell with vacuum) on 16 vCPUs (AMD EPYC), summing to 2.3 min.", "r²SCAN single point, 3 runs: from 22 s (9 atoms, 196 k-points, cell with vacuum) to 49 s (3 atoms, 3,920 k-points) on 4 vCPUs (AMD EPYC), summing to 93 s.", "r²SCAN single point with band energies (18 atoms, 112 k-points, bands at 26 k-points, cell with vacuum): 36 s on 16 vCPUs (AMD EPYC).", "Together these used 2.1 vCPU-hours.", "These runs were for 4 cuts of its faces together."]}}